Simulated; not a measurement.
{"formula": "Sr2Ge3O8", "space_group": "C2/m", "property": "point defect", "of": {"defect": "Cl on O's site", "site": ["O", "4i", 0.3983, 0, 0.5256]}, "method": {"name": "HSE06 supercell at one k-point, with the atoms held where r²SCAN left them after a search in PBEsol, and corrected for its size", "program": "VASP 6.6.1, with our DFT code for the band gap and the permittivities, and pydefect 0.10.1 for the correction"}, "notes": ["Charges from +1 to −1 were calculated, in a supercell of 78 atoms whose images lie 9.9 Å apart. There, at one mean-value k-point, away from Γ, VASP relaxed twelve defect structures with PBEsol, and then, with r²SCAN, the best at each charge that the defect held. A relaxation stops, often at its first step in the second functional, once it is predicted to gain under 4 meV more in the first or 8 meV in the second, and that gain is counted. One that runs out of steps may have up to 50 meV left. The size correction (after Kumagai and Oba) uses a static permittivity of 8.1 to 15.4 by axis. Of three sites it is on the one that is lowest at a charge of +1, by 0.60 and 0.80 eV in PBEsol. Its other charges were started only there, and on another site its levels may differ.", "Only the nearest neighbours are listed, so longer bonds may be left out.", "The remaining notes are on the crystal's structure and ground state.", "The gap in r²SCAN is typically 20 to 30% too narrow, by our tests."], "caution": "Some of these results are doubtful; see the notes after them.", "structure": {"cell": {"a": 11.768, "b": 5.973, "c": 4.969, "beta": 109.83}, "sites": [["Sr", "4i", 0.2778, 0, 0.8312], ["Ge", "2a", 0, 0, 0], ["Ge", "4h", 0, 0.2639, 0.5], ["O", "4i", 0.0936, 0, 0.3969], ["O", "4i", 0.3983, 0, 0.5256], ["O", "8j", 0.0904, 0.218, 0.8828]], "relaxed_in": "r²SCAN", "starting_structure": "a calculated one from the Alexandria database"}, "values": {"host_band_gap_eV": 4.67, "stable_charges": null, "transition_levels": [{"charges": "+1/-1", "above_valence_band_eV": null, "below_conduction_band_eV": null}]}, "ground_state": {"method": "r²SCAN", "program": "our DFT code", "energy_above_hull_meV_per_atom": 51, "magnetic_order": "none"}, "notes_on_the_results": {"notes": ["VASP then ran HSE06 on three of the defect's structures and on the perfect cell, with the atoms held. Those are the states that were stable in r²SCAN or might become so, and the hybrid hasn't tested any other charge. The valence-band top is the perfect cell's highest level, moved by r²SCAN's step from its k-point to the true top, and the gap of 4.7 eV is HSE06's by our DFT code.", "As the Fermi level rises through the gap, the defect's charge seems to go from +1 to −1. (+1/−1) isn't settled: at a charge of 0, the study in r²SCAN, with self-interaction taken out, traps its electron, and the hybrid binds it less than that study does, and by under 0.6 eV if at all, on a structure from that study. Whatever that state's energy, the charges +1 and −1 cross 4.28 eV above the valence-band top and 0.39 eV below the conduction-band bottom, so the donor level is at least that deep. The charge of −1 may not be stable at all, since the state at a charge of 0 may lie lower.", "Counting from the valence-band top, the study from r²SCAN's energies, in the same gap, has (+1/0) at 3.81 eV. That study's energy at a charge of 0 isn't plain r²SCAN's, whose self-interaction tends to spread a carrier. The trapped electron's energy is taken from its orbital, as calculated in the same structure without that carrier. Not all of that study's levels are settled.", "At a charge of +1, it has 2 Ge at 2.52 Å, 4 Sr at 2.69 to 3.42 Å and 4 O at 2.81 to 2.92 Å, where O had 2 Ge at 1.88 Å, 2 Sr at 2.40 to 3.26 Å and 3 O at 2.49 to 2.68 Å, and lies 0.6 Å off the site. At a charge of −1, it has 2 Ge at 2.50 to 2.84 Å, 3 Sr at 2.66 to 2.96 Å and 3 O at 2.66 to 2.87 Å, where O had 2 Ge at 1.88 Å, 1 Sr at 2.40 Å and 2 O at 2.68 to 3.01 Å, and lies 1.0 Å off the site.", "With self-interaction taken out, the study in r²SCAN traps an electron 0.86 eV from the conduction-band bottom, at a charge of 0. Methods can differ by half an eV or more on such a carrier, even on one structure.", "These further numbers aren't settled. A state at a charge of 0 isn't counted, since a carrier is bound less than in r²SCAN with its self-interaction taken out. If it is counted, then by HSE06's own states, at +1, 0 and −1, the metastable (+1/0) lies 0.27 eV below the conduction-band bottom.", "No starting structure put a second electron into the first one's distortion, so a state with two may lie lower than any here, which would deepen its level or add one.", "HSE06 often makes so wide a gap too narrow, by a few tenths of an eV or, in the widest, by over 2 eV, so levels may lie further from one edge or both than is given, and one just inside the true gap may be missed."], "on_the_method": {"known_error": "Twenty donors' levels were 0.13 eV from measured ones on average, but the eight deeper than 0.1 eV were 0.3 off and the worst 1.2."}}, "run_times": {"this_property": ["Our DFT code, r²SCAN single point (13 atoms, 60 k-points): 10 s on 4 vCPUs (Intel Xeon).", "Our DFT code, HSE06 single point with band energies (13 atoms, 32 k-points, bands at 2 k-points): 39 s on 16 vCPUs (Intel Xeon).", "Our DFT code, r²SCAN single point with band energies (13 atoms, 135 k-points, bands at 4 k-points): 15 s on 4 vCPUs (Intel Xeon).", "Our DFT code, r²SCAN DFPT Γ-point phonons, permittivity and Born charges with their ground state (13 atoms, 60 k-points, further k-points of its own for the field's response): 25 s on 16 vCPUs (AMD EPYC).", "pydefect, finite-size charge corrections, 16 runs: 2 to 4 s each on 4 vCPUs (Intel Xeon), summing to 36 s.", "Its runs, timed or not, include those on the perfect crystal, and the semilocal search for the defect's structures."]}}